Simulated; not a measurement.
{"formula": "K2ZnBr4", "space_group": "P2_1", "property": "large polarons", "method": {"name": "r²SCAN+rVV10, by Fröhlich's model and Feynman's solution of it, from the band masses, the Born charges and the vibrations at Γ, with the response to a field in r²SCAN", "program": "dft", "known_error": "In our tests on six simple semiconductors and halides, the electrons' coupling lay within 20% of the value that follows from measurements in five (listed by Devreese, arXiv:cond-mat/0004497) and was half of it in CuCl (whose measured phonon we took from memory), and holes, edges of d or f bands and compounds of Pb, Bi or Po weren't tested."}, "notes": ["Spin–orbit coupling is left out. Where an edge is made of the levels of Br, other than s levels, it can change that carrier's mass severalfold, and the other values change with the mass.", "Masses are in electron masses, at the polar phonons' energy from each band edge, and α is the Fröhlich coupling. The model leaves out short-range forces, which can trap a carrier whatever its α.", "The remaining notes are on the crystal's structure and ground state.", "The gap of a halide in r²SCAN+rVV10 is typically 25 to 35% too narrow, by our tests."], "caution": "Some of these results are doubtful; see the notes after them.", "structure": {"cell": {"a": 7.167, "b": 7.399, "c": 8.934, "beta": 108.71}, "sites": [["K", "2a", 0.2124, 0, 0.05], ["K", "2a", 0.2704, -0.0021, 0.571], ["Zn", "2a", 0.2189, 0.5308, 0.7961], ["Br", "2a", 0.0181, 0.2634, 0.7427], ["Br", "2a", 0.0241, 0.2702, 0.2703], ["Br", "2a", 0.4006, 0.5582, 0.073], ["Br", "2a", 0.419, 0.5506, 0.6272]], "relaxed_in": "r²SCAN+rVV10", "starting_structure": "a measured one from the Crystallography Open Database"}, "values": {"electron_frohlich_coupling": null, "electron_polaron_binding_meV": null, "electron_polaron_mass_m_e": null, "hole_frohlich_coupling": null, "hole_polaron_binding_meV": null, "hole_polaron_mass_m_e": null, "mean_longitudinal_polar_phonon_meV": null}, "ground_state": {"method": "r²SCAN+rVV10", "program": "dft", "energy_above_hull_meV_per_atom": 0, "magnetic_order": "none"}, "notes_on_the_results": {"notes": ["A polar vibration is so soft that the coupling depends on small errors in the forces. The lowest polar one lies at 34 cm⁻¹, and its kinetic energy is 80% Br and 19% K. Adding (2.5 meV)² to the square of each vibration's energy changes the coupling by more than our limit of 8%.", "ε∞ is 2.80 and ε₀ is 6.18, and 1/ε∞ − 1/ε₀, as a mean over directions, is 0.191. The longitudinal polar modes that screen most lie between 5 and 30 meV. One mean stands for them only roughly. Of all this, only ε∞ counts as a value.", "Electrons, at Γ: the conductivity mass is 0.39, and α uses ⟨√m⟩² = 0.39. Summed over the polar modes, α is 3.64, and with a mean phonon of 16 meV the length √(ħ/2mω) is 24.9 Å. The polaron is bound by 60.6 meV, and its mass is 0.88. None of these numbers for the electrons counts as a value, since they rest on that soft vibration.", "Holes, at Γ: the conductivity mass is 1.1, and α uses ⟨√m⟩² = 1.7. Summed over the polar modes, α is 7.00, and with a mean phonon of 17 meV the length √(ħ/2mω) is 11.5 Å. The polaron is bound by 137 meV, and its mass is 330. With the band's anisotropy, the coupling is taken to add to the polaron's mass as α = 12.26 would in a round band. By direction and band, the masses run from about 0.39 to 7.1 or more, so one mass stands for them only roughly. The polaron's binding and mass are unsure, since so strongly coupled a carrier may well trap itself and hop, which a large polaron's model doesn't describe. None of these numbers for the holes counts as a value, since they rest on that soft vibration."]}, "run_times": {"this_property": ["r²SCAN+rVV10 finite-difference Γ-point phonons with their ground state (14 atoms, 24 k-points): 2.2 min on 16 vCPUs (AMD EPYC).", "r²SCAN DFPT permittivity and Born charges with their ground state (14 atoms, 24 k-points, further k-points of its own for the field's response): 23 s on 16 vCPUs (AMD EPYC).", "r²SCAN+rVV10 single point with band energies (14 atoms, 24 k-points, bands at 105 k-points): 20 s on 16 vCPUs (AMD EPYC).", "Together these used 46 vCPU-minutes."]}}